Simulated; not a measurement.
{"formula": "LiTiSi2O6", "space_group": "C2/c", "property": "refractive index and optical absorption", "method": {"name": "r²SCAN+U by independent particles, moved to HSE06's gap, without excitons, local fields, phonons or spin–orbit coupling", "program": "dft", "known_error": "We have no test on magnets, and in our tests on 54 other crystals with direct gaps over 1.2 eV, it missed the refractive index measured below the gap by 3% on average."}, "notes": ["In a magnet one shift for all transitions is crude, and those within an ion's own shell, which colour many such crystals, are missing.", "The onsets share the error of HSE06's gap. In our tests on seven magnetic oxides of Ti or V, HSE06's gap was 0.9 to 2.2 eV wider than the measured one.", "The remaining notes are on the crystal's structure and ground state.", "The measured crystal that matches it was made under high pressure, and may be only metastable at normal pressure.", "r²SCAN+U can choose the wrong magnetic order, or give one to a crystal that really has none.", "A U can give moments to a compound with one d electron that really has none, as it does the metal SrVO₃, and VO₂, whose ions really pair."], "caution": "The crystal's structure or ground state is in some doubt; see the notes after the results.", "values": {"refractive_index_at_long_wavelengths": 1.73, "electronic_permittivity": 2.98, "refractive_index_at_589_nm": 1.76, "refractive_index_at_589_nm_by_polarisation": {"at 48° from a": 1.74, "along b": 1.76, "at 28° from c": 1.77}, "birefringence_at_long_wavelengths": 0.026, "birefringence_at_589_nm": 0.035, "abbe_number": 26, "onset_of_direct_absorption_at_1_per_μm_eV": 2.94, "onset_above_band_gap_eV": 0.03, "onset_of_direct_absorption_at_10_per_μm_eV": 6.29, "direct_absorption_at_589_nm_per_μm": 0, "efficiency_of_an_ideal_solar_cell_0.5_μm_thick_by_direct_absorption_percent": 4.3}, "structure": {"cell": {"a": 9.617, "b": 8.88, "c": 5.335, "beta": 109.93}, "sites": [["Li", "4e", 0, 0.2503, 0.25], ["Ti", "4e", 0, 0.5987, 0.25], ["Si", "8f", 0.1992, 0.088, 0.7266], ["O", "8f", 0.1193, 0.4159, 0.1586], ["O", "8f", 0.1255, 0.2513, 0.6559], ["O", "8f", 0.1433, -0.0079, 0.4498]], "relaxed_in": "r²SCAN+U (U = 1.4 eV on Ti)", "starting_structure": "a calculated one from the Materials Project"}, "ground_state": {"method": "r²SCAN+U", "program": "dft", "energy_above_hull_meV_per_atom": 0, "magnetic_order": "ferromagnetic", "kind_of_order_is_decided_in_this_method": false}, "notes_on_the_results": {"notes": ["Every transition is moved up by 1.09 eV, which makes the least direct gap 2.94 eV, as in HSE06. The band gap in HSE06 is 2.91 eV, and without phonons nothing is absorbed between the two.", "The transition across r²SCAN+U's least direct gap, at Γ, is weak: its Kane energy 2|p|²/m is 0.07 eV, as a mean over polarisations. No transition at that point up to 3.0 eV higher has a mean Kane energy of 1 eV.", "Some polarisation reaches 1 per μm at 2.94 eV, and at 3.07 eV all of them do, a spread of 0.13 eV. The first polarisation lies nearly perpendicular to the ab plane and the last along b, 90° apart.", "Up to 10 eV, the mean ε₂, smoothed, has peaks of 0.35 at 3.2 eV, 1.6 at 7.0 eV and 2.7 at 9.4 eV.", "Sunlight (AM1.5G) offers 2.4 mA/cm² above the band gap of 2.91 eV, of which a film 500 nm thick on a mirror, with no reflection at its front, absorbs 1.8. With only the radiative loss of a perfect absorber with that gap, a film's efficiency would be 4.3%.", "The remaining notes are on the crystal's structure and ground state.", "The magnetic order is undecided, since the lowest states are too close to rank with confidence."]}, "run_times": {"this_property": ["HSE06 single point with band energies (20 atoms, 36 k-points, bands at 5 k-points, spin-polarised): 54 s on 16 vCPUs (AMD EPYC).", "r²SCAN+U single point with independent-particle optics, 2 runs (20 atoms, 240 k-points, spin-polarised): 42 s (1 k-point for the optics, 37 empty bands) and 11 min (61 empty bands) on 16 vCPUs (AMD EPYC).", "Together these used 3.4 vCPU-hours."]}}